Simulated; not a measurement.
{"formula": "Sr2RuPtIn4", "space_group": "Amm2", "property": "optical response and colour of a metal", "method": {"name": "r²SCAN", "program": "dft", "known_error": "In our tests on 21 metals, its reflectance near 633 nm missed the measured one by 4 percentage points in the median, but by 19 to 28 in copper, TiN and AuAl₂, and in an earlier test by 38 in VN."}, "notes": ["The spectrum is that of independent particles, without local fields or spin–orbit coupling. The free electrons' damping isn't calculated, but taken as 0.1 eV. The transitions between bands are smeared by 0.1 eV, and their lifetimes, which would smooth peaks and dips, are left out.", "A reflectance is a flat surface's at normal incidence, and the colour is that of its mirror reflection in daylight. They and ε are means over polarisations. The film is free-standing and has that mean ε, and the sunlight is AM1.5G. The sphere is far smaller than the wavelength, and a value for a range is a mean over photon energy.", "The lowest plasmon is taken as the first energy at which ε₁ rises through zero with an ε₂ under 2, or under 5 if that zero is sharp. The strongest peak of energy loss can lie far higher. Over 8 eV ε₁ often grazes zero, so the plasmon can be many eV wide, and another zero could have counted. Its energy hasn't been tested against measurement."], "values": {"unscreened_plasma_energy_of_free_electrons_eV": 3.85, "least_unscreened_plasma_energy_over_polarisations_eV": 2.65, "polarisation_of_plasmon_and_onset": "along b", "lowest_plasmon_eV": 11.81, "interband_onset_eV": null, "reflectance_percent": {"450 nm": 48, "550 nm": 49, "633 nm": 52, "650 nm": 52}, "permittivity_at_633_nm": {"ε1": -1.3, "ε2": 14}, "interband_ε2": {"0.5 eV": 57, "0.75 eV": 35, "1 eV": 28, "1.25 eV": 26, "1.5 eV": 18, "2 eV": 14, "3 eV": 11, "5 eV": 4.8}, "plasmonic_quality_−ε1/ε2_at_633_nm": 0.09, "colour_CIELAB": {"L*": 76, "a*": 2, "b*": 2, "C*": 3}, "sunlight_absorbed_by_an_opaque_piece_percent": 42, "daylight_through_a_10_nm_film_percent": 32, "width_of_hyperbolic_range_eV": 0.0, "absorption_of_a_small_sphere_in_water_um2_per_um3": {"400 to 700 nm": 20, "700 to 1350 nm": 6.4}, "mean_interband_ε2_from_800_to_2500_nm": 31}, "structure": {"cell": {"a": 8.006, "b": 4.403, "c": 11.149}, "sites": [["Sr", "2a", 0, 0, 0], ["Sr", "2b", 0.5, 0, 0.117], ["Ru", "2a", 0, 0, 0.2762], ["Pt", "2b", 0.5, 0, 0.8381], ["In", "4c", 0.1921, 0, 0.7132], ["In", "4c", 0.3, 0, 0.4]], "relaxed_in": "r²SCAN", "starting_structure": "a calculated one from the Open Quantum Materials Database"}, "ground_state": {"method": "r²SCAN", "program": "dft", "energy_above_hull_meV_per_atom": 98, "magnetic_order": "none"}, "notes_on_the_results": {"notes": ["The free electrons' plasma energy is 3.85 eV (4.0 along a, 4.6 along b and 2.6 along c). The plasmon is given for light polarised along b, where the crystal conducts best. With the transitions between bands, the lowest plasmon lies at 11.81 eV, where that polarisation's ε₁ rises through zero and ε₂, with the free electrons' part, is 0.70.", "For light polarised along b, the ε₂ of the transitions between bands is already over 1 at 0.3 eV, the lowest energy that is looked at, so no onset is given. A clear window, in which it stays under 1 just above the plasmon, is looked for only where the plasmon lies under 5 eV.", "At 633 nm, by axis, ε is −4.4 + 13i along a, −3.9 + 13i along b and 4.3 + 16i along c. Depending on the polarisation, it reflects 55% along a, 54% along b and 47% along c, a contrast of 8 points.", "The absorption of a small sphere of it in water has no strong, clear peak between 0.5 and 5 eV, but rises to 96 μm² per μm³ by 5 eV. The sphere's plasmon needs ε₁ near −3.5 and a small ε₂.", "From 1.33 eV to 3.23 eV, ε₁ is negative for one polarisation and positive for another, and that is the widest of several such stretches. But to count as hyperbolic it has to be larger in size than ε₂ in both, and no such range is 0.05 eV wide. Within that stretch it comes nearest at 1.92 eV, where ε is −4.3 + 13i along a, −4.4 + 13i along b and 4.3 + 16i along c."]}, "run_times": {"this_property": ["r²SCAN single point with independent-particle optics (8 atoms, 288 k-points, 144-point k-mesh for the optics, 130 bands, k·p interpolation between the k-points): 2.1 min on 4 vCPUs (Intel Xeon)."]}}